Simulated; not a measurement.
{"formula": "KNaTeF6", "space_group": "P312", "property": "refractive index and optical absorption", "method": {"name": "r²SCAN by independent particles, moved to HSE06's gap, without excitons, local fields, phonons or spin–orbit coupling", "program": "dft", "known_error": "In our tests on 54 crystals with direct gaps over 1.2 eV, it missed the refractive index measured below the gap by 3% on average, while Abbe numbers were about a quarter too high, and absorption near the edge was often only half the measured."}, "notes": ["If p, d or f levels of Te form a band edge, spin–orbit coupling mixes them, which can shrink the spread between polarisations.", "The onsets rest on HSE06's gap, which is too narrow in such halides, and leave out excitons, which lower a real edge and so take back part of that error. In our tests on five, that gap lay from 1.5 eV under the measured edge of absorption to 0.3 above it.", "The remaining notes are on the crystal's structure and ground state.", "The gap of a halide in r²SCAN is typically 25 to 35% too narrow, by our tests.", "With spin–orbit coupling a gap in r²SCAN is usually too narrow, so it needn't be nearer the real one than the gap without."], "caution": "Some of these results are doubtful; see the notes after them.", "values": {"refractive_index_at_long_wavelengths": 1.53, "electronic_permittivity": 2.33, "refractive_index_at_589_nm": 1.55, "refractive_index_at_589_nm_by_polarisation": {"across c": 1.56, "along c": 1.54}, "birefringence_at_long_wavelengths": 0.016, "birefringence_at_589_nm": 0.013, "abbe_number": 28, "onset_of_direct_absorption_at_1_per_μm_eV": 5.29, "onset_above_band_gap_eV": 0.06, "onset_of_direct_absorption_at_10_per_μm_eV": 5.43, "direct_absorption_at_589_nm_per_μm": 0, "efficiency_of_an_ideal_solar_cell_0.5_μm_thick_by_direct_absorption_percent": 0.0}, "structure": {"cell": {"a": 5.898, "c": 5.419}, "sites": [["K", "1a", 0, 0, 0], ["Na", "1d", "1/3", "2/3", 0.5], ["Te", "1f", "2/3", "1/3", 0.5], ["F", "6l", 0.381, 0.0277, 0.7097]], "relaxed_in": "r²SCAN", "starting_structure": "a calculated one from the Alexandria database"}, "ground_state": {"method": "r²SCAN", "program": "dft", "energy_above_hull_meV_per_atom": 97, "magnetic_order": "none"}, "notes_on_the_results": {"notes": ["Every transition is moved up by 0.89 eV, which makes the least direct gap 5.29 eV, as in HSE06. The band gap in HSE06 is 5.23 eV, and without phonons nothing is absorbed between the two.", "The transition across r²SCAN's least direct gap, at A, is allowed: its Kane energy 2|p|²/m is 1.29 eV, as a mean over polarisations (0.00 across c and 3.9 along c).", "Some polarisation reaches 1 per μm at 5.29 eV, and at 5.60 eV all of them do, a spread of 0.31 eV. By axis, it is first reached at 5.60 eV across c and 5.29 eV along c.", "Up to 12 eV, the mean ε₂, smoothed by 0.1 eV, has peaks of 4.4 at 6.3 eV, 3.4 at 9.5 eV and 4.5 at 10.2 eV.", "Spin–orbit coupling, which is left out, narrows the least direct gap by 0.13 eV, and may move the onsets by as much."]}, "run_times": {"this_property": ["HSE06 single point with band energies (9 atoms, 4×4×4 k-mesh, bands at 1 k-point): 11 s on 16 vCPUs (AMD EPYC).", "r²SCAN single point with independent-particle optics (9 atoms, 5×5×5 k-mesh, 71 bands, k·p interpolation between the k-points): 30 s on 4 vCPUs (AMD EPYC).", "r²SCAN single point with independent-particle optics (9 atoms, 5×5×5 k-mesh, 1 k-point for the optics, 19 empty bands): 11 s on 4 vCPUs (AMD EPYC).", "Together these used 5.7 vCPU-minutes."]}}